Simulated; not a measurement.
{"formula": "Zn2FeSbO6", "space_group": "P2_1/m", "property": "band gap", "method": {"name": "HSE06, without phonons or spin–orbit coupling, but for the values that name the coupling", "program": "dft", "known_error": "In our tests on 44 magnetic insulators of 3d metals, HSE06 missed the measured gap, mostly an edge of absorption, by 0.7 eV on average, and was usually too wide."}, "notes": ["Whether the gap is direct is judged in the zone of the magnetic cell, which is twice as large as the crystal's primitive cell and folds its bands.", "Excitations within a partly filled d shell can absorb light far below this gap.", "That is with the moments along c, and is only an estimate, since a magnet's band edges may be other states in the two methods.", "The remaining notes are on the crystal's structure and ground state.", "r²SCAN+U can choose the wrong magnetic order, or give one to a crystal that really has none."], "caution": "The crystal's structure or ground state is in some doubt; see the notes after the results.", "structure": {"cell": {"a": 5.196, "b": 7.622, "c": 5.257, "beta": 90.25}, "sites": [["Zn", "2e", 0.0113, 0.25, 0.5526], ["Zn", "2e", 0.5214, 0.25, 0.0185], ["Fe", "2a", 0, 0, 0], ["Sb", "2d", 0.5, 0, 0.5], ["O", "2e", 0.6305, 0.25, 0.4215], ["O", "2e", 0.8881, 0.25, 0.9222], ["O", "4f", 0.1794, 0.0668, 0.3268], ["O", "4f", 0.3333, 0.0668, 0.818]], "relaxed_in": "r²SCAN+U (U = 2.5 eV on Fe)", "starting_structure": "a calculated one from the Alexandria database"}, "values": {"band_gap_eV": 3.42, "gap_type": "indirect", "least_direct_gap_eV": 3.51, "band_gap_with_spin_orbit_eV": 3.42, "sizes_of_the_largest_moments_within_atomic_spheres_μB": {"Fe": 4.06}}, "ground_state": {"method": "r²SCAN+U", "program": "dft", "energy_above_hull_meV_per_atom": 73, "band_gap_eV": 2.41, "band_gap_with_spin_orbit_eV": 2.41, "magnetic_order": "antiferromagnetic"}, "notes_on_the_results": {"notes": ["Spin–orbit coupling doesn't change the gap in r²SCAN+U on this structure, and so is taken not to change HSE06's.", "The remaining notes are on the crystal's structure and ground state.", "Another structure of this formula, one from Alexandria in space group R3, lies 51 meV per atom below the crystal."]}, "run_times": {"this_property": ["HSE06 single point with band energies (40 atoms, 3×3×3 k-mesh, bands at 8 k-points, spin-polarised): 78 s on 32 vCPUs (AMD EPYC)."]}}